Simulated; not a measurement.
{"material": "amorphous In₆₅Zn₃₅ oxide", "nominal_atomic_percent": {"In": 27.96, "O": 56.99, "Zn": 15.05}, "how_its_cells_were_made": "The learned potential PET-MAD-S 1.6 cooled 6 melts of about 100 atoms (starting temperature 3100 to 3600 K) at 68 to 80 K/ps, with its pressure corrected to DFT's, to 45% of their starting temperature, and then to 300 K in a few ps. VASP, in r²SCAN+rVV10 without spin, then relaxed each glass's atoms and volume at 0 K. Springs kept the hot anions from pairing. So fast a quench leaves more disorder than a real glass has, and the composition may really crystallise or unmix.", "cell": "Number 6 of 6. One cell's values scatter about the glass's.", "atoms_in_the_cell": {"In": 28, "O": 57, "Zn": 15}, "structure": {"method": "A learned potential's quench, last relaxed in r²SCAN+rVV10 by our DFT code.", "cubic_cell_side_angstrom": 10.962, "positions_angstrom": {"In": [[5.6, 1.97, 8.27], [10.26, 1.31, 0.83], [0.08, 0.97, 4.86], [7.49, 3.27, 3.96], [5.67, 3.75, 0.77], [1.75, 5.53, 5.42], [6.77, 4.94, 6.77], [7.16, 7.13, 9.66], [7.56, 8.07, 6.52], [0.4, 6.96, 1.82], [7.41, 9.25, 1.07], [1.57, 10.11, 0.41], [3.39, 4.45, 8.65], [4.88, 9.33, 9.22], [9.75, 5.93, 4.6], [10.61, 0.62, 8.69], [0.46, 9.0, 6.9], [8.29, 3.76, 9.7], [3.82, 2.66, 5.23], [3.89, 7.53, 6.5], [7.74, 5.98, 1.66], [5.43, 5.68, 4.1], [8.56, 0.28, 3.09], [10.08, 5.87, 8.06], [2.17, 8.86, 4.02], [3.11, 5.31, 1.55], [4.16, 8.67, 1.41], [0.3, 3.99, 10.67]], "O": [[1.3, 5.45, 0.72], [2.61, 3.81, 6.5], [2.9, 7.26, 2.21], [6.04, 0.12, 9.42], [9.51, 7.76, 5.73], [9.44, 9.89, 8.2], [8.13, 9.17, 3.03], [5.78, 8.27, 10.91], [1.2, 10.25, 5.36], [7.5, 1.3, 7.3], [5.7, 3.73, 5.12], [1.77, 7.62, 5.92], [8.12, 0.35, 0.97], [3.33, 6.62, 8.49], [10.85, 5.04, 6.34], [3.76, 4.15, 10.8], [5.92, 6.78, 6.08], [4.41, 1.14, 6.63], [3.66, 5.97, 5.03], [7.82, 5.21, 4.83], [8.6, 7.97, 10.93], [10.4, 3.27, 1.46], [3.86, 1.03, 3.98], [1.74, 1.33, 0.79], [9.46, 6.4, 2.55], [5.66, 9.92, 2.15], [6.91, 5.38, 10.77], [6.9, 1.24, 3.87], [6.54, 9.63, 5.52], [6.72, 8.73, 8.34], [7.36, 3.93, 2.03], [4.18, 8.83, 4.61], [10.65, 10.6, 10.61], [10.58, 0.51, 2.73], [6.66, 2.66, 10.12], [9.69, 5.23, 10.01], [0.19, 7.62, 8.49], [6.2, 7.05, 2.72], [0.78, 8.13, 0.09], [9.27, 10.73, 5.08], [3.55, 1.93, 9.01], [10.79, 1.78, 6.91], [9.44, 2.69, 4.57], [0.33, 8.31, 3.33], [2.59, 10.06, 2.24], [3.93, 9.47, 7.4], [1.35, 10.48, 8.27], [8.05, 6.48, 7.88], [5.36, 4.06, 8.02], [8.46, 3.95, 7.63], [4.6, 4.42, 2.56], [1.28, 4.22, 8.87], [0.65, 5.3, 3.67], [3.22, 9.17, 10.47], [1.5, 2.33, 4.05], [9.96, 2.29, 9.85], [4.96, 1.72, 1.07]], "Zn": [[2.95, 0.41, 7.82], [5.27, 0.78, 2.76], [6.51, 0.98, 0.14], [6.16, 8.78, 3.78], [3.31, 2.05, 10.9], [2.3, 1.05, 2.74], [1.96, 7.49, 9.57], [4.58, 10.42, 5.65], [7.65, 10.54, 8.41], [9.73, 8.96, 4.17], [7.45, 0.33, 5.66], [10.13, 8.71, 9.92], [9.01, 2.52, 6.53], [0.14, 3.46, 3.22], [0.86, 3.34, 7.21]]}}, "density": {"method": "The volume that VASP's r²SCAN+rVV10 gave after the learned potential's quench.", "known_error": "It was 4% from the measured density (root mean square) in 45 oxide glasses and dense films.", "g_per_cm3": 6.44}, "thermal_conductivity": {"method": "Calculated by the harmonic theory of Allen and Feldman, in r²SCAN+rVV10 without spin, by our plane-wave PAW DFT code. That relaxed the cell's atoms again at its volume, to 0.003 eV/Å, and found its force constants by perturbation theory, at 500 eV and Γ. They were interpolated to 4×4×4 wavevectors, with the long-ranged forces of the Born charges. A mode's diffusivity sums its couplings to the others by the heat flux, and we gave that sum's delta function a Gaussian's standard deviation of 0.94 meV, which is four spacings of the lower half of the modes. The modes have Bose–Einstein statistics, and the structure is frozen at every temperature. Anharmonicity, the long free paths of sound waves, any electrons' heat and a film's interfaces are left out.", "known_error": "It usually reads low, and it failed its check on films. For about 55 bulk oxide glasses at room temperature, it gave a median 0.8 of the measured value, and 0.65 to 1.1 for eight in ten. About a quarter of those were measured as diffusivities, which we multiplied by our own heat capacities. For 19 oxide and nitride films the median was 0.8 too, but that range was 0.5 to 1.6, and it predicted the changes between one laboratory's films no better than assuming none. In–Zn and In–Ga–Zn oxides read 0.45 to 0.75, and no oxide of Hf or Zr could be checked. Other temperatures are nearly unchecked, and the cold values can be much lower still, as Si₃N₄'s was at 100 K.", "at_300_k_w_per_m_k": 0.766, "along_x_y_and_z_at_300_k_w_per_m_k": [0.769, 0.76, 0.768], "by_temperature_w_per_m_k": {"100 K": 0.458, "150 K": 0.584, "200 K": 0.669, "250 K": 0.727, "300 K": 0.766, "400 K": 0.812, "500 K": 0.837, "600 K": 0.851}}, "dielectric_response": {"method": "Perturbation theory in r²SCAN+rVV10 by our DFT code, on a shifted 2×2×2 mesh, with the ions' part from the harmonic modes at Γ. One soft mode can dominate that part in a cell.", "known_error": "These weren't themselves checked against measurements. In 356 oxide cells both constants were a median 2% above those of a method in VASP, whose static constant erred by about 25% against measured oxides. That one was 1.6 to 1.8 times too high for five of nine films with much La or Zr, and only 0.4 to 0.6 of the four highest measured constants, those of Nb₂O₅, SrTa₂O₆, LaLuO₃ and a bismuth borate.", "electronic_dielectric_constant": 4.55, "static_dielectric_constant": 15.4, "mean_born_charges_e": {"In": 3.19, "O": -2.13, "Zn": 2.12}}, "run_times": ["r²SCAN+rVV10 relaxation, perturbation theory with a field and Allen–Feldman sums in our DFT code (100 atoms): 726 s on 16 vCPUs (AMD EPYC)."]}